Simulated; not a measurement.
{"step": "NiCp2* → Ni(cyclo[CCHCHCHCH])(Cp)* + H*", "covered_by": "Cl*, 8 in the cell, or 5.2 a nm²", "abbreviations": {"Cp": "cyclopentadienyl, C5H5"}, "face": "NiSi(111)", "about": "Part of a network of reactions for the thermal atomic layer deposition of NiSi on itself. The slab was cut from the crystal at rev-vdW-DF2's lattice (a = 5.156, b = 3.364, c = 5.600 Å), and is 8.2 Å thick, with its lowest 57% of atoms held and Ni and Si outermost. In rev-vdW-DF2 it had the lowest surface energy, by only 1 to 3%, of 39 endings of 9 low-index faces that aren't polar, each in its smallest cell, at chemical potentials midway between those of the film's equilibria with its two neighbouring solids. In rev-vdW-DF2's tests of this slab with Cl, CO and an adatom, a finer k-mesh than the energies' moved an energy of adsorption by up to 0.01 eV (0.8%), a wider cell (where the site was the same) by 0.009 eV (0.7%), and more held layers by 0.03 eV (2.3%), where the percentages are of those energies' mean size.", "method": "Plane-wave PAW DFT in our DFT code. rev-vdW-DF2 made the structures and vibrations, from starts that learned potentials proposed, and r²SCAN+rVV10, optB88-vdW and RPBE are single points on those structures. optB88-vdW is close kin to rev-vdW-DF2, so their agreement shows little. RPBE has no dispersion, so it binds large fragments too weakly, to the slab and to each other. A star marks what is adsorbed. Energies are electronic, with no zero-point energy unless they say so. PET-MAD ran with D3 dispersion. The slab is Ni56Si64, with its lowest 68 atoms held, in a cell of 1.54 nm² by 27.5 Å, with a dipole correction. Its k-mesh is 2×2 shifted for structures and 3×3 shifted for energies, which are extrapolated from a Gaussian smearing of 0.2 eV. Each energy had a search for lower electronic states. rev-vdW-DF2's also tested for a magnet, and the other methods have spin only where it found one. In a bond or a structure the slab's atoms are marked (s) and the layer's (l), and z is from the slab's highest atom under the layer alone. Atoms count as bonded within 1.22 times the sum of their covalent radii plus 0.1 Å, and hollows of different stacking aren't told apart. Wavenumbers are with the slab held still, so by the reduced mass the stretch of a bond to one of its atoms is too low, by up to about half where that atom is much the lighter. The layer is held still too, so the stretch of a heavy atom's bond to one of its light atoms can be several times too low. The layer's copies are spectators, and whatever the equation names is added to them. Every structure has that same count, which stay whole on the slab but are arranged anew, and its energy is taken against the layer alone, as its own search arranged it, which needn't be the lowest way. What is added can squeeze the spectators into the rest of a small cell, which can cost more than on a wide face at this coverage. Only a metal atom that is added, bare or in a complex, may bond to spectators, and not if one of its ligands is their like. Any other bond to one counts as another species, and so as another step. Whether such a layer would form, or last at a process's temperature, isn't tested here. Each reactant and product is at its lowest found, in a cell of its own with the whole layer. But NiCp2* was sought by landing the free molecule, so a lower form may lie behind a barrier. A path may pass through such a form, and the values still count from the given one.", "the_layer_alone_in_rev-vdW-DF2": {"copies_by_their_bonds": {"Cl to 1 Si": 8}}, "search": "The learned potential PET-MAD began 18 scans and 40 guesses with the bonds half made, tried tops in 64 further arrangements of the spectators, and refined the lowest. DFT tried 2 of its lowest paths, and a lower one may exist. Moves between sites, of the spectators too, are taken to be faster than the step.", "known_errors": ["Against 15 barriers of small molecules on Ru, Rh, Ir and NiAl, derived from measurements (three are those of functionals that match molecular beams, one of them RPBE), the mean absolute error was 0.41 eV (46% of the mean size) in rev-vdW-DF2, 0.50 (55%) in r²SCAN+rVV10, 0.35 (39%) in optB88-vdW and 0.16 (18%) in RPBE. On average rev-vdW-DF2 put the 7 from the gas 0.56 eV (77%) too low, the 5 splittings on the surface 0.29 eV (31%) too low and the 3 recombinations 0.28 eV (22%) too high. In rev-vdW-DF2, 29 differences between them of over 0.2 eV (0.87 on average) were 58% off, and 86% had the right sign. So rev-vdW-DF2 missed our pass mark (0.2 eV and 25%, with differences under 50% off and 85% right in sign). RPBE met it. Trends between faces are barely tested. No measured case had a halogen, a precursor or a large ligand, or was on Mo or a silicide.", "In all 26 whole reactions that were checked against tabulated enthalpies (of metal halides, carbonyls and RuO₄), all four methods put the way from the gaseous precursor to the film too far uphill, by a mean 1.6 to 1.9 eV a molecule (47% to 57% of the mean size). Their spread doesn't show this error, and how it's shared among the steps is unknown.", "That check is of clean faces. Among spectators only two values were checked, water's binding among O on Ru and CO's barrier to burning among O on Rh (with 0.44 of a layer, against the measured 0.5), and the mean absolute error was 0.18 eV (20% of the mean size) in rev-vdW-DF2, 0.33 (37%) in r²SCAN+rVV10, 0.18 (21%) in optB88-vdW and 0.27 (30%) in RPBE. These are too few for a pass.", "A lower arrangement may exist. A fragment that is no step's reactant has seldom had such a start.", "Of 161 random states and tops on covered faces, a search twice as long from another seed found one lower by over 0.1 eV for 29 (18%), by 1.12 eV at most, and only a higher one for 25. It found one for 1 of the 2 that had none.", "In 14 random cases with no spin in the narrower cells, VASP's r²SCAN+rVV10 gave the saddles' heights over their two ends within 0.008 eV of this program's on average (1.0% of their mean size), and 0.04 eV at worst."], "outcome": "The top is a saddle that was converged on DFT's forces, with a negative curvature along its mode. DFT relaxations from its two sides gave the structures before and after it. Those could stop at 0.05 eV/Å, so either may be a shelf and no true minimum.", "top_above_the_reactants_eV": {"covered": {"rev-vdW-DF2": 1.12, "r²SCAN+rVV10": 1.15, "optB88-vdW": 1.11, "RPBE": 1.2, "range": "0.09 eV, 8% of their mean size (0.04 eV without RPBE)"}, "clean": {"rev-vdW-DF2": 0.97, "r²SCAN+rVV10": 0.92, "optB88-vdW": 0.99, "RPBE": 1.13}}, "top_above_the_free_molecule_eV": {"covered": {"rev-vdW-DF2": -0.12, "r²SCAN+rVV10": 0.13, "optB88-vdW": -0.19, "RPBE": 1.68, "range": "1.87 eV, 353% of their mean size (0.32 eV without RPBE)", "signs": "differ"}, "clean": {"rev-vdW-DF2": -0.93, "r²SCAN+rVV10": -0.85, "optB88-vdW": -0.92, "RPBE": 0.46}}, "rise_of_the_top_from_the_clean_face_eV": {"rev-vdW-DF2": 0.82, "r²SCAN+rVV10": 0.98, "optB88-vdW": 0.73, "RPBE": 1.22, "range": "0.49 eV, 52% of their mean size (0.25 eV without RPBE)", "signs": "agree"}, "rates": {"about": "By transition-state theory, at kT/h over the highest in free energy of the top and the two sides, with no tunnelling, diffusion or count of equivalent paths. Where two fragments meet, a constant is per site, and is to be multiplied by both coverages. The adsorbate's atoms vibrate harmonically on a rigid slab, with imaginary modes and those under 50 cm⁻¹ raised to that, which understates the entropy of what is loosely bound. They leave out the layer's own vibrations and the entropy of its arrangements. The products apart have no energy here, so no rise to them is counted.", "°C": [200, 300, 400], "forward": {"rev-vdW-DF2_zero_point_change_to_the_top_eV": -0.19, "rev-vdW-DF2_prefactor_over_the_top_at_300_°C_per_s": "1.8e+13", "log10_rate_constant_per_s": {"rev-vdW-DF2": [3.2, 5.0, 6.4], "r²SCAN+rVV10": [2.9, 4.8, 6.1], "optB88-vdW": [3.3, 5.2, 6.4], "RPBE": [2.4, 4.4, 5.8], "range": [0.9, 0.8, 0.6], "range_without_RPBE": [0.4, 0.4, 0.3]}}, "from_the_gas": {"about": "Of an ideal gas that is trapped at every collision, and then either leaves or takes this step, on 15 sites a nm². It assumes a free way to where the path begins, which may be a ready hole in the layer, so the real chance may be orders of magnitude lower.", "collisions_per_site_and_s_at_10_Pa": [5900.0, 5300.0, 4900.0], "log10_chance_per_collision_if_the_way_in_is_free": {"rev-vdW-DF2": [-3.5, -3.8, -4.0], "r²SCAN+rVV10": [-6.1, -6.0, -5.8], "optB88-vdW": [-2.8, -3.2, -3.5], "RPBE": [-22.6, -19.6, -17.4], "range": [19.8, 16.4, 13.9], "range_without_RPBE": [3.3, 2.8, 2.3]}}}, "in_rev-vdW-DF2": {"apart": {"NiCp2*": "C to 1 Si (×2)"}, "along_the_path": {"before": {"eV_against_the_top_on_the_structures_mesh": -0.42, "parting_C14–H15_Å": 1.13, "bonded": "C to 1 Si"}, "top": {"eV_against_the_top_on_the_structures_mesh": 0.0, "parting_C14–H15_Å": 1.6, "bonded": "C to 1 Si; H to 1 Si"}, "after": {"eV_against_the_top_on_the_structures_mesh": -0.22, "parting_C14–H15_Å": 2.45, "bonded": "C to 1 Si; H to 1 Si"}}, "at_the_top": {"bonds_to_the_slab_Å": {"C14–Si(s)": [1.92], "H15–Si(s)": [1.66]}, "own_bonds_Å": {"Ni1–C2": 2.15, "Ni1–C4": 2.16, "C2–C4": 1.41, "Ni1–C6": 2.08, "C4–C6": 1.44, "Ni1–C8": 2.09, "C6–C8": 1.43, "Ni1–C10": 2.08, "C2–C10": 1.45, "C8–C10": 1.42, "Ni1–C12": 2.1, "C12–C14": 1.46, "Ni1–C16": 2.1, "C14–C16": 1.46, "Ni1–C18": 2.03, "C16–C18": 1.43, "Ni1–C20": 2.04, "C12–C20": 1.43, "C18–C20": 1.43}, "bader_charge_e": -0.41, "bader_charges_e": {"Ni1": 0.66, "C2": -0.09, "C4": -0.08, "C6": -0.11, "C8": -0.09, "C10": -0.1, "C12": -0.1, "C14": -0.64, "C16": -0.08, "C18": -0.09, "C20": -0.09}, "work_function_eV": {"the_layer_alone": 5.55, "with_it": 4.08}, "wavenumbers_cm-1": "767i 42 49 62 70 77 124 152 233 234 263 281 304 338 380 444 467 529 574 590 765 775 791 794 803 810 815 822 839 853 871 894 898 907 978 1007 1011 1011 1025 1032 1034 1107 1110 1127 1140 1243 1245 1311 1316 1319 1358 1391 1394 1427 3091 3127 3132 3135 3140 3145 3147 3157 3158", "to_the_nearest_spectators_Å": ["H17–Cl(l) 2.68", "H7–Cl(l) 2.71", "H9–Cl(l) 2.84"], "structure_Å": "Ni1 0.00 0.00 3.67; C2 0.95 -0.94 5.36; H3 0.45 -1.19 6.29; C4 1.63 0.27 5.06; H5 1.75 1.12 5.73; C6 2.07 0.20 3.69; H7 2.60 0.98 3.15; C8 1.72 -1.08 3.17; H9 1.92 -1.44 2.16; C10 0.98 -1.76 4.17; H11 0.53 -2.75 4.07; C12 -0.80 1.39 2.33; H13 -0.20 2.12 1.78; C14 -1.38 0.18 1.75; H15 -2.69 0.78 1.05; C16 -1.89 -0.52 2.93; H17 -2.27 -1.53 2.93; C18 -1.96 0.39 4.04; H19 -2.43 0.18 5.00; C20 -1.29 1.58 3.66; H21 -1.14 2.47 4.27; Si(s) -0.96 -0.58 0.05; Si(s) -3.59 1.23 -0.27; Cl(l) -1.94 -3.89 1.70; Cl(l) 4.68 2.34 2.06; Cl(l) 2.47 -4.21 1.85"}}, "notes": ["In RPBE the reactant lies above the free molecule at this structure, so barriers and rates from that state mean little there."], "doubts": ["The barrier to getting through the layer from the gas has no estimate here, and may be what limits this step."], "run_times": ["a search for a fragment's layers with the learned potential PET-MAD (144 atoms): 4,273 s on 16 vCPUs (AMD EPYC).", "anneals by molecular dynamics, and relaxations with a learned potential, and not DFT (128 atoms): 38 s on one shared H100.", "relaxations with a learned potential, and not DFT (128 atoms): 1 s on one shared H100.", "rev-vdW-DF2 relaxation of a slab in our DFT code, 5 runs (128 atoms): 82 to 273 s each on 16 vCPUs (AMD EPYC, Intel Xeon).", "rev-vdW-DF2 single point on a slab in our DFT code, with a search for lower electronic states, 4 runs (128 to 149 atoms): 94 to 1,439 s each on 16 vCPUs (AMD EPYC, Intel Xeon).", "a search for a fragment's poses with the learned potential PET-MAD (141 atoms): 1,757 s on 16 vCPUs (AMD EPYC).", "a search for a step's saddles with the learned potential PET-MAD, 2 runs (141 to 149 atoms): 1,612 to 2,102 s each on 16 vCPUs (AMD EPYC).", "a search for a fragment's poses among spectators with the learned potential PET-MAD (149 atoms): 577 s on 16 vCPUs (Intel Xeon).", "rev-vdW-DF2 search for a saddle and its ends in our DFT code, with the learned potential PET-MAD choosing the steps (149 atoms): 1,790 s on 16 vCPUs (Intel Xeon).", "r²SCAN+rVV10 single point on a slab in our DFT code, with a search for lower electronic states, 2 runs (128 to 149 atoms): 222 to 271 s each on 16 vCPUs (AMD EPYC).", "optB88-vdW single point on a slab in our DFT code, with a search for lower electronic states, 2 runs (128 to 149 atoms): 84 to 92 s each on 16 vCPUs (AMD EPYC).", "RPBE single point on a slab in our DFT code, with a search for lower electronic states, 2 runs (128 to 149 atoms): 104 to 151 s each on 16 vCPUs (AMD EPYC, Intel Xeon).", "rev-vdW-DF2 force constants of an adsorbate by finite differences in our DFT code, 4 runs (149 atoms): 820 to 1,424 s each on 16 vCPUs (AMD EPYC)."]}